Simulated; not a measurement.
{"property": "formation energy and charge levels of a defect in a 2D semiconductor or insulator", "host": "monolayer PtS₂ (1T)", "formula": "PtS2", "defect": "an interstitial of S inside the layer", "symbol": "S_i", "series": ["Interstitials in monolayer PtS₂, with what is put in changing", "Monolayers with S as an interstitial, with the host changing"], "method": "Plane-wave PAW DFT in our DFT code, on a free-standing monolayer that repeats only in its plane, with no symmetry and no vibrations. r²SCAN+rVV10 made 102 rough relaxations in a cell of 36 sites at one k-point, from different sites, remade bonds, random moves and net spins, and from the lowest neutral shapes among 120 relaxations in the learned potential PET-MAD and in another. r²SCAN+rVV10 relaxed the lowest few at each charge in the main cell of 75 sites at Γ, and HSE06, which has no dispersion here, relaxed the lowest few of those, and each charge's shape at the next. r²SCAN+rVV10 also tried HSE06's lowest. rev-vdW-DF2 relaxed only r²SCAN+rVV10's lowest, or failing that HSE06's. Each of these three functionals has its own lattice, which is held. Forces were brought under 0.025 eV/Å. The charges from −2 to +2 were tried. The screened hybrid is a single point on HSE06's structure. It is r²SCAN with a share of exact exchange that follows the sheet's calculated screening, from 7% at short range to 100% at long range. Spin–orbit coupling is only in the values that name it, which are single points with any moment along the normal. Each listed charge's lowest state in the main cell was tested by our DFT code's search for lower electronic states. A charged cell is corrected to a lone defect by our own form of the dielectric-slab correction (after Komsa and others, Phys. Rev. X 4, 031044), with r²SCAN+rVV10's static polarisabilities and the far atoms' potentials.", "lab_check_and_known_error": "This kind missed its lab check for levels, sites and ionisation energies, and passed it for the type of doping. The levels were measured by tunnelling in Mo and W dichalcogenides on substrates, while these sheets are free, and are themselves uncertain by 0.1 to 0.35 eV. With spin–orbit shifts added, HSE06's one-electron levels missed 21 measured depths by 0.30 eV on average (14% of the gap, against a mark of 10%), mostly by being shallower, and ordered 87% of clearly different pairs rightly. Its charge transition levels missed 12 by 0.29 eV (15%), the screened hybrid's by 0.27 (14%), and both ordered only 55% rightly. HSE06 had the measured type of doping in 24 of 26 cases, and the site, shape or spin in 10 of 14, some of them measured on thicker crystals, and two hosts' ionisation energies missed by 3% on average. Before doubtful measurements were set aside those were 25 of 29, 10 of 15 and, for three hosts, 6%. No formation energy was checked against a measurement. In r²SCAN+rVV10, and mostly in Mo and W dichalcogenides, a cell about twice as large moved formation energies and levels by 0.02 eV on average (under 1% of the mean energy or gap), though a shallow carrier's can move by 0.2. In that functional VASP repeated 49 formation energies to 0.02 eV on average (0.7% of their mean size), and 99 levels to under 0.01 eV (0.3% of the gap). In 59 cases from across this kind, a search with three times the starts found an HSE06 state that was over 0.1 eV lower (4% of a typical gap) at 10 of 195 charges, by up to 0.85 eV, though at none in a Mo or W dichalcogenide.", "definitions": "A defect counts as named while its guests stay near their sites and no other atom leaves its own by most of a bond. Other defects of the same atoms, such as swaps, weren't searched in full. Charge transition levels are thermodynamic, between the lowest shapes and spins found at each charge, and include the weakly screened energy of charging a sheet in vacuum. Of the band gaps, only the screened hybrid's and G₀W₀'s have that energy too, so a level just beyond another method's edge (a negative depth) can be inside a free sheet's gap. The screened hybrid's depths can be a few tenths of an eV too large, as its gap is mostly wider than G₀W₀'s and lacks spin–orbit coupling. A substrate or a dielectric would narrow the gap, and make donors and acceptors shallower. A carrier spreads over the cell if its mean weight on the outer half of the atoms is over 60% of that on all. A charge that is only such a carrier isn't counted, and a method that doesn't hold a charge has no value for its levels. A defect that is positive at mid-gap acts as a donor, and one that is negative as an acceptor, while a neutral one may still be a deep trap. There two charges are given where a level lies within 0.1 eV, and a neutral defect's spread carrier counts as given up. The screening length is 2π times the in-plane polarisability. One-electron levels are Kohn–Sham eigenvalues above that method's valence band, aligned by the far atoms with no charge correction. They're among the ten bands on either side of the last filled one, less those that spread over the cell. Without spin or spin–orbit coupling each holds two electrons. HSE06's solid reservoirs have r²SCAN+rVV10's cells, which are scaled to its own minimum unless they hold layers, chains or molecules. In a limit that is rich in one of the host's elements, the monolayer sets the other's, and no further compound is considered. A method in which the monolayer is unstable against its elements has no such limits. Heights count from the bent sheet, and nearest atoms are in Å from the defect's middle, with z along the normal. Moments are Hirshfeld's. A small v is a vacancy.", "notes": ["HSE06 suits metals poorly, so its formation energies that rest on metallic Pt are less sure, though the levels don't rest on that. In HSE06, r²SCAN+rVV10 and rev-vdW-DF2 that metal has a cohesion of about 4.9, 6.1 and 5.9 eV an atom.", "In HSE06 and r²SCAN+rVV10 neutral S_i is metastable, since the same atoms are lower as another defect, which is described at the end. No barrier between them was calculated, and no other neutral value is of that form.", "S_i(+2) has another spin within 0.05 eV in HSE06, so its spin is undecided.", "S_i(+1) is counted, in r²SCAN+rVV10 and the runs that start from it, with a net spin of 1 μB and another shape. There: One Pt lies 1.02 Å along the normal and 0.27 Å sideways from a site of Pt, with 4 S at 2.27 (×3) and 2.44 Å. From it, that site's other neighbours are 3 S at 3.09 and 3.58 (×2) Å. One S lies 1.41 Å along the normal and 0.06 Å sideways from a site of Pt, with 3 S at 2.15 and 2.49 (×2) Å and 1 Pt at 2.44 Å.", "S_i(+1) has another spin within 0.05 eV in HSE06, so its spin is undecided.", "At the charge -2 the atoms ended in HSE06 as another defect than when neutral, or didn't settle, so the levels and the stable charges leave it out."], "host_values": {"lattice_constants_Å": {"HSE06": [3.525], "r²SCAN+rVV10": [3.524], "rev-vdW-DF2": [3.551]}, "bonds_in_HSE06_Å": {"Pt–S": [2.38]}, "band_gap_eV": {"HSE06": 2.69, "screened hybrid": 3.16, "r²SCAN+rVV10": 2.06, "rev-vdW-DF2": 1.76, "r²SCAN+rVV10 with spin–orbit coupling": 2.02, "G₀W₀ from r²SCAN, on HSE06's structure": 3.03}, "valence_band_from_the_vacuum_eV": {"HSE06": -7.02, "screened hybrid": -7.26, "r²SCAN+rVV10": -6.68, "rev-vdW-DF2": -6.56, "r²SCAN+rVV10 with spin–orbit coupling": -6.6}, "static_screening_length_in_r²SCAN+rVV10_Å": 37.1, "carriers_trapped_by_the_perfect_sheet": {"about": "In the same cells and methods, the sheet with no defect was searched for a pair of holes or of electrons that traps itself, from joined atoms and broken bonds, and in HSE06 for a single carrier, from a few distortions. A positive depth means that they are lower trapped than in the band, and a negative one that the state is metastable. No barrier to trapping was calculated, and none of this was checked against a measurement.", "states": [{"carriers": "an electron", "structure_in_HSE06": "No bond is made or broken. The largest moment is 0.37 μB, on Pt.", "transition": "(0/-1)", "below_the_conduction_band_eV": {"HSE06": -0.29, "screened hybrid": 0.0}}, {"carriers": "a hole", "structure_in_HSE06": "No bond is made or broken. The largest moment is 0.27 μB, on S.", "transition": "(+1/0)", "above_the_valence_band_eV": {"HSE06": -0.38}}]}, "formation_energy_eV_per_formula_unit": {"HSE06": -1.43, "r²SCAN+rVV10": -1.1, "rev-vdW-DF2": -0.99}}, "formation_energy_when_neutral_eV": {"caution": "Some of these results are doubtful; see the notes after them.", "from α-S": {"HSE06": 3.98, "r²SCAN+rVV10": 3.6, "rev-vdW-DF2": 3.27}, "Pt-rich": {"HSE06": 4.7, "r²SCAN+rVV10": 4.16, "rev-vdW-DF2": 3.77}, "S-rich": {"HSE06": 3.98, "r²SCAN+rVV10": 3.6, "rev-vdW-DF2": 3.27}, "notes_on_the_results": {"caution": ["At the charge 0 the same atoms were 3.2 eV lower as another defect, in HSE06, which isn't counted."]}}, "energy_released_as_the_free_neutral_atom_joins_the_sheet_eV": {"HSE06": -1.15, "r²SCAN+rVV10": -0.53}, "charge_with_the_Fermi_level_at_mid_gap": {"HSE06": "0", "screened hybrid": "0", "r²SCAN+rVV10": "0", "rev-vdW-DF2": "0"}, "charges_stable_within_the_gap": {"HSE06": [1, 0, -1], "screened hybrid": [1, 0, -1]}, "charge_transition_levels": [{"transition": "(+2/+1)", "caution": "Some of these results are doubtful; see the notes after them.", "from_the_vacuum_eV": {"HSE06": -7.29, "screened hybrid": -7.31, "r²SCAN+rVV10": -7.42, "rev-vdW-DF2": -7.47, "r²SCAN+rVV10 with spin–orbit coupling": -7.39}, "above_the_valence_band_eV": {"HSE06": -0.28, "screened hybrid": -0.05, "r²SCAN+rVV10": -0.74, "rev-vdW-DF2": -0.91, "r²SCAN+rVV10 with spin–orbit coupling": -0.79}, "below_the_conduction_band_eV": {"HSE06": 2.97, "screened hybrid": 3.21, "r²SCAN+rVV10": 2.8, "rev-vdW-DF2": 2.67, "r²SCAN+rVV10 with spin–orbit coupling": 2.81}, "notes_on_the_results": {"caution": ["In HSE06 the perfect sheet's own level for trapped holes is deeper than this one or within 0.2 eV of it, so in this step the defect holds them little better, if at all. At the charge +1, r²SCAN+rVV10 has another shape or spin than HSE06, and rev-vdW-DF2 starts from that. At the charge +2 the same atoms were 1.6 eV lower as another defect, in r²SCAN+rVV10's rough search, which isn't counted. At the charge +1 the same atoms were 2.0 eV lower as another defect, in r²SCAN+rVV10's rough search, which isn't counted."]}}, {"transition": "(+1/0)", "caution": "Some of these results are doubtful; see the notes after them.", "from_the_vacuum_eV": {"HSE06": -6.13, "screened hybrid": -6.18, "r²SCAN+rVV10": -6.07, "rev-vdW-DF2": -6.05, "r²SCAN+rVV10 with spin–orbit coupling": -6.08}, "above_the_valence_band_eV": {"HSE06": 0.89, "screened hybrid": 1.09, "r²SCAN+rVV10": 0.61, "rev-vdW-DF2": 0.51, "r²SCAN+rVV10 with spin–orbit coupling": 0.52}, "below_the_conduction_band_eV": {"HSE06": 1.8, "screened hybrid": 2.07, "r²SCAN+rVV10": 1.46, "rev-vdW-DF2": 1.25, "r²SCAN+rVV10 with spin–orbit coupling": 1.5}, "notes_on_the_results": {"caution": ["At the charge +1, r²SCAN+rVV10 has another shape or spin than HSE06, and rev-vdW-DF2 starts from that. At the charge +1 the same atoms were 2.0 eV lower as another defect, in r²SCAN+rVV10's rough search, which isn't counted. At the charge 0 the same atoms were 3.2 eV lower as another defect, in HSE06, which isn't counted."]}}, {"transition": "(0/-1)", "caution": "Some of these results are doubtful; see the notes after them.", "from_the_vacuum_eV": {"HSE06": -4.85, "screened hybrid": -4.95, "r²SCAN+rVV10": -4.97, "rev-vdW-DF2": -5.11, "r²SCAN+rVV10 with spin–orbit coupling": -4.98}, "above_the_valence_band_eV": {"HSE06": 2.16, "screened hybrid": 2.32, "r²SCAN+rVV10": 1.71, "rev-vdW-DF2": 1.45, "r²SCAN+rVV10 with spin–orbit coupling": 1.62}, "below_the_conduction_band_eV": {"HSE06": 0.53, "screened hybrid": 0.84, "r²SCAN+rVV10": 0.35, "rev-vdW-DF2": 0.31, "r²SCAN+rVV10 with spin–orbit coupling": 0.39}, "notes_on_the_results": {"caution": ["At the charge 0 the same atoms were 3.2 eV lower as another defect, in HSE06, which isn't counted. At the charge -1 the same atoms were 2.6 eV lower as another defect, in HSE06, which isn't counted."]}}], "agreement_of_the_methods": "HSE06, r²SCAN+rVV10 and rev-vdW-DF2 agree on the sign of the formation energy from the elements, and span 0.71 eV, or 18% of the largest. HSE06, screened hybrid, r²SCAN+rVV10 and rev-vdW-DF2 agree on its charge at mid-gap. From the vacuum, the 4 functionals' (+2/+1) levels span 0.18 eV, or 7% of HSE06's gap. From the vacuum, the 4 functionals' (+1/0) levels span 0.13 eV, or 5% of HSE06's gap. From the vacuum, the 4 functionals' (0/-1) levels span 0.26 eV, or 10% of HSE06's gap.", "states": [{"charge": 2, "method": "HSE06", "net_spin_μB": 2, "structure": "One Pt lies 1.42 Å along the normal and 0.22 Å sideways from a site of Pt, with 4 S at 2.16, 2.30 (×2) and 2.42 Å. From it, that site's other neighbours are 3 S at 3.36, 3.44 and 4.00 Å. One S lies 0.74 Å along the normal and 0.17 Å sideways from a site of Pt, with 2 S at 2.08 Å and 1 Pt at 2.16 Å.", "largest_moments_μB": ["S 0.61", "Pt 0.39", "S 0.30", "S 0.13", "Pt 0.08", "Pt 0.07", "S 0.07"], "Bader_charges_e": ["Pt +0.37", "S +0.22"], "one_electron_levels_in_the_gap_eV": {"HSE06": ["0.05: up, filled, 74% on S, 25% on Pt", "0.18: up, filled, 65% on S, 35% on Pt", "1.31: up, empty, 53% on S, 47% on Pt", "2.20: up, empty, 66% on S, 34% on Pt", "2.54: up, empty, 64% on S, 36% on Pt", "1.28: down, empty, 62% on S, 38% on Pt", "1.43: down, empty, 60% on S, 40% on Pt", "1.57: down, empty, 66% on S, 34% on Pt", "2.24: down, empty, 66% on S, 34% on Pt", "2.57: down, empty, 63% on S, 37% on Pt"], "r²SCAN+rVV10 with spin–orbit coupling": ["0.09: filled", "0.17: filled", "0.60: empty", "0.68: empty", "0.78: empty", "0.91: empty", "1.48: empty", "1.54: empty", "1.80: empty", "1.84: empty", "1.95 (×2): empty", "1.97 (×2): empty"]}, "charge_correction_eV": 3.29, "nearest_atoms": ["Pt 0.03 0.04 1.44", "S -0.03 -0.04 -0.72", "S 1.71 0.92 -1.33", "S -0.02 -2.05 -1.30", "S 1.91 -1.28 1.56", "S -0.34 2.31 1.36", "S -2.15 -1.02 1.38", "S -2.40 1.29 -1.48", "Pt -1.91 -2.97 0.00", "Pt 1.52 3.02 -0.02", "Pt 3.39 -0.06 0.07", "Pt 1.66 -3.09 0.04", "Pt -3.75 0.07 -0.02", "Pt -2.04 3.11 -0.06"], "next_states_found": [{"higher_by_eV": {"HSE06": 0.01}, "net_spin_μB": 0, "structure": "One Pt lies 1.40 Å along the normal and 0.24 Å sideways from a site of Pt, with 4 S at 2.16, 2.30 (×2) and 2.43 Å. From it, that site's other neighbours are 3 S at 3.33, 3.45 and 3.98 Å. One S lies 0.75 Å along the normal and 0.17 Å sideways from a site of Pt, with 2 S at 2.07 and 2.10 Å and 1 Pt at 2.16 Å. Its moments are opposed (a broken-symmetry state), so this isn't a true gap between multiplets."}, {"higher_by_eV": {"HSE06": 0.22}, "net_spin_μB": 4, "structure": "One Pt lies 1.40 Å along the normal from a site of Pt, with 4 S at 2.31 (×3) and 2.39 Å. From it, that site's other neighbours are 3 S at 3.51 (×2) and 3.80 Å. One S lies 0.98 Å along the normal and 0.13 Å sideways from a site of Pt, with 2 S at 2.09 Å and 1 Pt at 2.39 Å."}]}, {"charge": 1, "method": "HSE06", "net_spin_μB": 3, "structure": "One Pt lies 1.40 Å along the normal and 0.19 Å sideways from a site of Pt, with 4 S at 2.30, 2.33 (×2) and 2.37 Å. From it, that site's other neighbours are 3 S at 3.39, 3.52 and 3.92 Å. One S lies 0.92 Å along the normal and 0.16 Å sideways from a site of Pt, with 2 S at 2.08 and 2.10 Å and 1 Pt at 2.33 Å.", "largest_moments_μB": ["Pt 1.00", "S 0.57", "S 0.29", "S 0.26", "S 0.15", "Pt 0.07", "Pt 0.07"], "Bader_charges_e": ["Pt +0.31", "S +0.10"], "one_electron_levels_in_the_gap_eV": {"HSE06": ["0.31: up, filled, 66% on S, 34% on Pt", "0.51: up, filled, 61% on S, 39% on Pt", "0.62: up, filled, 59% on S, 41% on Pt", "2.32: up, empty, 65% on S, 35% on Pt", "0.34: down, filled, 64% on S, 36% on Pt", "1.60: down, empty, 79% on S, 21% on Pt", "1.97: down, empty, 53% on S, 47% on Pt", "2.25: down, empty, 51% on Pt, 49% on S", "2.43: down, empty, 61% on S, 39% on Pt"], "r²SCAN+rVV10 with spin–orbit coupling": ["0.01: filled", "0.17: filled", "0.29: filled", "0.37: filled", "1.01: empty", "1.07: empty", "1.18: empty", "1.48: empty", "1.53: empty", "1.84 (×2): empty"]}, "charge_correction_eV": 0.82, "nearest_atoms": ["Pt -0.04 0.04 -1.40", "S 0.04 -0.04 0.93", "S 0.09 1.99 1.37", "S 1.83 -1.03 1.38", "S -2.17 0.91 -1.37", "S 2.06 1.02 -1.54", "S -0.16 -2.32 -1.35", "S -2.30 -1.40 1.46", "Pt 1.63 -3.11 0.04", "Pt -1.84 2.84 0.03", "Pt -1.92 -3.19 0.02", "Pt 1.74 2.92 -0.07", "Pt 3.51 -0.09 -0.02", "Pt -3.70 -0.18 0.06"], "next_states_found": [{"higher_by_eV": {"HSE06": 0.01}, "net_spin_μB": 1, "structure": "One Pt lies 1.02 Å along the normal and 0.28 Å sideways from a site of Pt, with 4 S at 2.27 (×3) and 2.43 Å. From it, that site's other neighbours are 3 S at 3.05 and 3.55 (×2) Å. One S lies 1.39 Å along the normal from a site of Pt, with 3 S at 2.16, 2.43 and 2.45 Å and 1 Pt at 2.43 Å."}, {"higher_by_eV": {"HSE06": 0.02}, "net_spin_μB": 1, "structure": "One Pt lies 1.44 Å along the normal and 0.22 Å sideways from a site of Pt, with 4 S at 2.30 (×3) and 2.40 Å. From it, that site's other neighbours are 3 S at 3.39, 3.57 and 3.97 Å. One S lies 0.86 Å along the normal and 0.16 Å sideways from a site of Pt, with 2 S at 2.08 and 2.11 Å and 1 Pt at 2.30 Å. Its moments are opposed (a broken-symmetry state), so this isn't a true gap between multiplets."}]}, {"charge": 0, "method": "HSE06", "net_spin_μB": 2, "structure": "One Pt lies 1.21 Å along the normal and 0.21 Å sideways from a site of Pt, with 4 S at 2.28, 2.30, 2.36 and 2.39 Å. From it, that site's other neighbours are 3 S at 3.28, 3.50 and 3.76 Å. One S lies 1.17 Å along the normal and 0.13 Å sideways from a site of Pt, with 2 S at 2.15 and 2.21 Å and 1 Pt at 2.39 Å.", "largest_moments_μB": ["Pt 0.96", "S 0.25", "S 0.23", "S 0.12", "S 0.07"], "Bader_charges_e": ["Pt +0.30", "S +0.16"], "one_electron_levels_in_the_gap_eV": {"HSE06": ["0.30: up, filled, 68% on S, 32% on Pt", "0.59: up, filled, 61% on S, 39% on Pt", "0.78: up, filled, 65% on S, 35% on Pt", "0.96: up, filled, 70% on S, 30% on Pt", "2.38: up, empty, 68% on S, 32% on Pt", "0.43: down, filled, 66% on S, 34% on Pt", "0.90: down, filled, 80% on S, 20% on Pt", "2.16: down, empty, 52% on S, 48% on Pt", "2.34: down, empty, 53% on S, 47% on Pt", "2.46: down, empty, 62% on S, 38% on Pt"], "r²SCAN+rVV10 with spin–orbit coupling": ["0.29: filled", "0.36: filled", "0.46: filled", "0.55: filled", "0.64: filled", "0.82: filled", "1.40: empty", "1.62 (×2): empty", "1.68: empty"]}, "nearest_atoms": ["Pt -0.09 -0.08 -1.19", "S -0.01 0.07 1.19", "S -1.88 -0.97 1.40", "S -0.07 2.26 1.40", "S 0.24 -2.33 -1.33", "S -1.92 1.29 -1.43", "S 1.98 1.05 -1.29", "S 2.30 -1.31 1.44", "Pt 1.81 3.01 0.06", "Pt -1.61 -3.02 0.04", "Pt 3.66 -0.04 0.01", "Pt -3.46 0.07 -0.04", "Pt -1.74 3.14 0.01", "Pt 1.96 -3.14 0.04"], "next_states_found": [{"higher_by_eV": {"HSE06": 0.01}, "net_spin_μB": 2, "structure": "One Pt lies 1.17 Å along the normal and 0.20 Å sideways from a site of Pt, with 4 S at 2.29 (×2), 2.35 and 2.40 Å. From it, that site's other neighbours are 3 S at 3.26 and 3.58 (×2) Å. One S lies 1.23 Å along the normal and 0.07 Å sideways from a site of Pt, with 3 S at 2.18 and 2.45 (×2) Å and 1 Pt at 2.40 Å."}, {"higher_by_eV": {"HSE06": 0.11}, "net_spin_μB": 0, "structure": "One Pt lies 1.15 Å along the normal and 0.19 Å sideways from a site of Pt, with 4 S at 2.29 (×2), 2.33 and 2.38 Å. From it, that site's other neighbours are 3 S at 3.23 and 3.58 (×2) Å. One S lies 1.23 Å along the normal and 0.06 Å sideways from a site of Pt, with 3 S at 2.17 and 2.46 (×2) Å and 1 Pt at 2.38 Å. Its moments are opposed (a broken-symmetry state), so this isn't a true gap between multiplets."}]}, {"charge": -1, "method": "HSE06", "net_spin_μB": 1, "structure": "One Pt lies 1.24 Å along the normal from a site of Pt, with 4 S at 2.29 (×3) and 2.35 Å. From it, that site's other neighbours are 3 S at 3.45 (×2) and 3.65 Å. One S lies 1.11 Å along the normal and 0.08 Å sideways from a site of Pt, with 2 S at 2.25 Å and 1 Pt at 2.35 Å.", "largest_moments_μB": ["Pt 0.59", "S 0.21"], "Bader_charges_e": ["Pt +0.18", "S +0.14"], "one_electron_levels_in_the_gap_eV": {"HSE06": ["0.05 (×2): up, filled, 72% on S, 28% on Pt", "0.88: up, filled, 77% on S, 23% on Pt", "1.12: up, filled, 56% on S, 44% on Pt", "1.18 (×2): up, filled, 58% on S, 42% on Pt", "2.52: up, empty, 68% on S, 32% on Pt", "0.12 (×2): down, filled, 68% on S, 32% on Pt", "0.93: down, filled, 78% on S, 22% on Pt", "1.26: down, filled, 60% on S, 40% on Pt", "1.30: down, filled, 55% on S, 45% on Pt", "2.54: down, empty, 65% on S, 35% on Pt", "2.65: down, empty, 55% on S, 45% on Pt"], "r²SCAN+rVV10 with spin–orbit coupling": ["0.07: filled", "0.10: filled", "0.67: filled", "0.72: filled", "0.89 (×2): filled", "0.94: filled", "1.00: filled", "1.11: filled", "1.76: empty", "1.80: empty", "1.83: empty"]}, "charge_correction_eV": 0.8, "nearest_atoms": ["Pt 0.00 0.03 -1.22", "S 0.00 -0.05 1.13", "S -1.92 -1.19 1.38", "S 1.93 -1.19 1.38", "S 1.98 1.19 -1.32", "S -1.98 1.19 -1.32", "S 0.00 -2.27 -1.37", "S 0.00 2.56 1.41", "Pt -3.52 0.03 0.07", "Pt 3.52 0.03 0.07", "Pt -1.77 -3.08 0.00", "Pt 1.77 -3.08 0.00", "Pt 1.78 3.15 0.02", "Pt -1.78 3.15 0.02"], "next_states_found": [{"higher_by_eV": {"HSE06": 0.09}, "net_spin_μB": 1, "structure": "One Pt lies 1.08 Å along the normal and 0.14 Å sideways from a site of Pt, with 4 S at 2.27 (×2), 2.32 and 2.38 Å. From it, that site's other neighbours are 3 S at 3.43, 3.46 and 3.60 Å. One S lies 1.27 Å along the normal and 0.31 Å sideways from a site of Pt, with 1 S at 2.06 Å and 1 Pt at 2.38 Å."}, {"higher_by_eV": {"HSE06": 0.11}, "net_spin_μB": 3, "structure": "One S lies 0.25 Å beyond the sheet's outer plane of atoms, with 1 S at 2.04 Å and 1 Pt at 2.41 Å. Of the host's atoms, these have drawn apart: Pt–S from 2.38 to 3.26 Å, Pt–S from 2.38 to 3.44 Å and Pt–S from 2.38 to 3.55 Å."}]}], "lowest_neutral_shapes_of_the_search": [{"method": "r²SCAN+rVV10, roughly, in the small cell", "above_the_lowest_eV": 0.0, "net_spin_μB": 2, "structure": "One Pt lies 1.14 Å along the normal and 0.19 Å sideways from a site of Pt, with 4 S at 2.27 (×2), 2.33 and 2.40 Å. From it, that site's other neighbours are 3 S at 3.31, 3.56 and 3.61 Å. One S lies 1.26 Å along the normal and 0.11 Å sideways from a site of Pt, with 3 S at 2.20, 2.47 and 2.52 Å and 1 Pt at 2.40 Å."}, {"method": "r²SCAN+rVV10, roughly, in the small cell", "above_the_lowest_eV": 0.11, "net_spin_μB": 0, "structure": "One Pt lies 1.24 Å along the normal from a site of Pt, with 4 S at 2.14 and 2.29 (×3) Å. From it, that site's other neighbours are 3 S at 3.57 Å. One S lies 0.90 Å along the normal from a site of Pt, with 1 Pt at 2.14 Å and 3 S at 2.43, 2.45 and 2.50 Å."}, {"method": "r²SCAN+rVV10, roughly, in the small cell", "above_the_lowest_eV": 0.36, "net_spin_μB": 0, "structure": "One Pt lies 1.73 Å along the normal and 0.63 Å sideways from a site of Pt, with 4 S at 2.16, 2.24, 2.28 and 2.81 Å. From it, that site's other neighbours are 3 S at 3.38, 3.85 and 4.23 Å. One S lies 0.28 Å along the normal and 0.13 Å sideways from a site of Pt, with 1 Pt at 2.16 Å and 3 S at 2.28, 2.44 and 2.48 Å."}, {"method": "r²SCAN+rVV10, roughly, in the small cell", "above_the_lowest_eV": 1.69, "net_spin_μB": 0, "structure": "One S lies 0.19 Å from the sheet's middle plane, in line with a site of S on the sheet's far side along the normal, with 1 S at 2.10 Å and 3 Pt at 2.15, 2.36 and 2.40 Å. Of the host's atoms, these have drawn apart: Pt–S from 2.39 to 3.67 Å, Pt–S from 2.39 to 3.69 Å and Pt–S from 2.39 to 3.70 Å. The sheet bends by 0.2 Å across the cell."}], "the_same_neutral_atoms_as_another_defect": {"lower_by_eV": {"HSE06": 3.17, "r²SCAN+rVV10": 2.95}, "method": "HSE06", "net_spin_μB": 0, "structure": "One S lies 1.86 Å beyond the sheet's outer plane of atoms, in line with a site of S along the normal, with 1 S at 1.92 Å."}, "run_times": ["r²SCAN+rVV10 single point in our DFT code (36 atoms): 13 s on 4 vCPUs (AMD EPYC).", "r²SCAN+rVV10 rough relaxations of the search, up to eight in turn, in our DFT code, 21 runs (37 atoms): 58 to 1,830 s each on 4 vCPUs (AMD EPYC, Intel Xeon).", "relaxations with a learned potential, and not DFT (37 atoms): 13 s on one shared H100.", "relaxations with the learned potential PET-MAD, and not DFT (37 atoms): 82 s on 16 vCPUs (AMD EPYC).", "r²SCAN+rVV10 single point in our DFT code, 7 runs (75 to 76 atoms): 23 to 111 s each on 16 vCPUs (AMD EPYC, Intel Xeon).", "r²SCAN+rVV10 relaxation in our DFT code, 17 runs (76 atoms): 46 to 516 s each on 16 vCPUs (AMD EPYC, Intel Xeon).", "HSE06 single point in our DFT code (75 atoms): 12 s on one H200.", "HSE06 relaxation in our DFT code, 21 runs (76 atoms): 12 to 36 s each on one H100.", "HSE06 relaxation in our DFT code, 2 runs (76 atoms): 12 to 17 s each on one H200.", "r²SCAN+rVV10 search for a lower electronic state in our DFT code, 7 runs (76 atoms): 120 to 590 s each on 16 vCPUs (AMD EPYC, Intel Xeon).", "HSE06 search for a lower electronic state in our DFT code (76 atoms): 34 s on one H200.", "HSE06 search for a lower electronic state in our DFT code, 8 runs (76 atoms): 18 to 40 s each on one H100.", "screened hybrid single point in our DFT code (75 atoms): 20 s on one H200.", "screened hybrid single point with a search for a lower electronic state in our DFT code, 5 runs (76 atoms): 31 to 96 s each on one H100.", "rev-vdW-DF2 single point in our DFT code (75 atoms): 12 s on 16 vCPUs (AMD EPYC).", "rev-vdW-DF2 relaxation with a search for a lower electronic state in our DFT code, 5 runs (76 atoms): 77 to 200 s each on 16 vCPUs (AMD EPYC, Intel Xeon).", "r²SCAN+rVV10 spin–orbit single point in our DFT code (75 atoms): 12 s on one H200.", "r²SCAN+rVV10 spin–orbit single point with a search for a lower electronic state in our DFT code, 5 runs (76 atoms): 16 to 35 s each on one H100."]}